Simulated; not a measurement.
{"formula": "LaMgGa3", "space_group": "I-4m2", "property": "relaxed structure and formation energy", "method": {"name": "r²SCAN", "program": "dft", "known_error": "On alloys and other crystals with few anions or none in our tests, it missed measured formation enthalpies by 0.05 eV per atom and volumes by 1.5% on average. Its competing phases and elements may have used one too. Put on one zero, their energies agreed within 0.13 meV per atom in nine of ten, but about one magnetic run in fifty ended in another state."}, "notes": ["A learned potential took the relaxation's first steps, and DFT finished it. No distortion of lower symmetry was looked for, except any that an order of spins or orbitals brings, so the crystal may be unstable against one.", "The hull is built from a list of measured and predicted phases of these elements, in the same method. Most of those were relaxed by a learned potential and then loosely by DFT, which in a few left the potential's cell as it was.", "The states at the Fermi level are averaged over about 0.1 eV.", "A label such as Ga1 counts that element's sites, in the structure's order.", "The formation energy is relative to double hcp La, hcp Mg and α-Ga.", "Our list of phases has no other structure of this formula, so none was compared."], "values": {"formation_energy_eV_per_atom": -0.564, "energy_above_hull_meV_per_atom": 5, "cohesive_energy_eV_per_atom": 3.4, "band_gap_eV": 0.0, "states_at_fermi_level_per_eV_per_atom": 0.46, "unenhanced_sommerfeld_coefficient_mJ_per_K2_per_mol_of_atoms": 1.08, "density_g_per_cm3": 5.84, "volume_Å3_per_atom": 21.19, "magnetic_order": "none", "dimensions_of_bonding": 3, "is_polar": false, "nearest_neighbours_Å": {"Ga–Ga": 2.49, "Mg–Ga": 2.68, "La–Ga": 3.32}, "neighbours": {"La": "12 Ga (8 at 3.32 and 4 at 3.55 Å) and 4 Mg at 3.55 Å", "Mg": "8 Ga (4 at 2.68 and 4 at 3.07 Å) and 4 La at 3.55 Å [distorted cuboctahedron]", "Ga1": "4 Ga at 2.68 Å, 4 Mg at 3.07 Å and 4 La at 3.55 Å [distorted cuboctahedron]", "Ga2": "3 Ga (1 at 2.49 and 2 at 2.68 Å), 2 Mg at 2.68 Å and 4 La at 3.32 Å"}, "lowest_mixture_of_other_formulas": [{"formula": "La3Ga8", "space_group": "Immm", "share_of_atoms": 0.66, "formation_energy_eV_per_atom": -0.727, "structure_is_from": "Alexandria"}, {"formula": "Mg2Ga", "space_group": "P-62c", "share_of_atoms": 0.24, "formation_energy_eV_per_atom": -0.154, "structure_is_from": "the Materials Project"}, {"formula": "LaMg2Ga2", "space_group": "I4/mmm", "share_of_atoms": 0.1, "formation_energy_eV_per_atom": -0.523, "structure_is_from": "OQMD"}], "energy_above_that_mixture_meV_per_atom": 5}, "structure": {"cell": {"a": 4.347, "c": 11.214}, "sites": [["La", "2a", 0, 0, 0], ["Mg", "2c", 0, 0.5, 0.25], ["Ga", "2d", 0, 0.5, 0.75], ["Ga", "4e", 0, 0, 0.3892]], "relaxed_in": "r²SCAN", "before_relaxation": {"source": "a calculated one from the Alexandria database", "space_group": "I-4m2", "cell": {"a": 4.345, "c": 11.462}, "sites": [["La", "2a", 0, 0, 0], ["Mg", "2c", 0, 0.5, 0.25], ["Ga", "2d", 0, 0.5, 0.75], ["Ga", "4e", 0, 0, 0.3904]]}}, "notes_on_the_results": {"notes": ["The relaxed crystal is itself among the listed phases, one from Alexandria.", "No lower state came from starting with parallel or opposed spins."]}, "run_times": {"relaxation_and_ground_state": ["The learned potential PET-MAD, first guess at the structure, which DFT may not use (5 atoms): 10 s on 4 vCPUs (Intel Xeon).", "r²SCAN single point, 7 runs: from 5 s (5 atoms, 100 k-points, spin-polarised) to 23 s (10 atoms, 144 k-points, spin-polarised, light settings) on 4 vCPUs (AMD EPYC), summing to 71 s.", "r²SCAN single point (10 atoms, 144 k-points, spin-polarised, light settings): 10 s on 16 vCPUs (AMD EPYC).", "r²SCAN relaxation (5 atoms, 400 k-points, 5 steps): 9 s on 4 vCPUs (AMD EPYC).", "r²SCAN single point with band energies (5 atoms, 400 k-points, bands at 184 k-points): 17 s on 4 vCPUs (AMD EPYC).", "Together these used 9.8 vCPU-minutes."]}}